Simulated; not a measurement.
{"film": "Al3Sc", "face": "Al₃Sc(111)", "precursor": "ScI3", "co_reactants": ["Al(N(CH3)2)3", "H2"], "about": "A calculated cycle of thermal atomic layer deposition (ALD), in growth on one face of the film itself, so it says nothing of nucleation on another material. Its values are calculated, and use a measurement only where they say so. The precursor and the process may never have been tried, and volatility wasn't calculated. * marks an adsorbed species, (g) a gas and (s) a solid. Formulas show which atoms are joined, and no multiple bonds.", "caveat": "In rev-vdW-DF2's tests of this slab with Cl, CO and an adatom, a finer k-mesh than the energies' moved an energy of adsorption by up to 0.03 eV (2.3%), a wider cell (where the site was the same) by 0.04 eV (2.8%), and more held layers by 0.11 eV (7.6%), where the percentages are of those energies' mean size.", "series": ["Thermal ALD on Al₃Sc(111) with Al(N(CH3)2)3 and then H2, in which the metal's precursor changes", "Thermal ALD on Al₃Sc(111) from ScI3, in which the co-reactant changes", "Thermal ALD from ScI3 and Al(N(CH3)2)3 and then H2, in which the film or its face changes"], "conditions": "ScI3 at 10 Pa for 2 s, then Al(N(CH3)2)3 at 100 Pa for 10 s, then H2 at 100 Pa for 10 s, each followed by 5 s in vacuum. Single ScI3 units are in equilibrium with larger molecules, which are taken to land as such units with no barrier. Single Al(N(CH3)2)3 units are in equilibrium with larger molecules, which are taken to land as such units with no barrier.", "method": {"slab": "The slab was cut from the crystal at rev-vdW-DF2's lattice (a = 4.094 Å), and is 7.3 Å thick, with its lowest 50% of atoms held and Al and Sc outermost. In rev-vdW-DF2 it had the lowest surface energy of 9 endings of 5 low-index faces that aren't polar, each in its smallest cell, at chemical potentials midway between those of the film's equilibria with its two neighbouring solids.", "dft": "Plane-wave PAW DFT in our DFT code. Each adsorbed fragment and each step was calculated alone on a slab about 11 to 14 Å wide. Learned potentials proposed poses and paths, and rev-vdW-DF2 gave the structures and the adsorbates' harmonic vibrations. r²SCAN+rVV10, optB88-vdW and RPBE are single points on those. optB88-vdW is close kin to rev-vdW-DF2, so their agreement shows little. RPBE has no dispersion, and can leave a molecule unbound on those structures, which acts as a false barrier to its landing, so its kinetics means little for bulky precursors.", "network": "The steps were listed by rule: the loss of each ligand, the scissions of small fragments, chosen transfers of H and of ligands, and the ways to volatile products. A step outside that list may be faster. A metal complex or silane that any of our cycles doses is taken only in the pose in which it lands, even where a step makes it on the face. Some have a form that is lower by 0.2 to about 2 eV, so such a step can be far too slow. A larger ligand breaks down only by the one or two routes that a rough search with the learned potential PET-MAD found easiest, and takes H in one order. That choice matters: for one Ru precursor, adding other cycles' carbon fragments cut the growth 7 to 600 times, and the precursor's own deposition thousands of times. The co-reactant by itself runs on all this cycle's steps, which depend on the precursor's ligands, so its own deposit, and whether growth counts as self-limited, can differ greatly between cycles on one face.", "rates": "Harmonic transition-state theory, on the adsorbates' own modes less a saddle's lowest, with those under 50 cm⁻¹ raised to that, and ideal gases with their full entropy. There's no tunnelling, and equivalent paths count once. Diffusion and a molecule's landing in its adsorbed state are assumed to have no barrier. An atom joins or leaves a solid, with no barrier, as a bare adatom. On a flat face a lone one usually lies well above the solid, so the last ligand may leave more easily at a real step or island. A metal atom can also do so with one of the face's O, as at a kink, and in a further run with one halogen. Either can give etching, which may or may not be real. Where DFT's layers of a compound film's own elements, or of Al or Zn, gather into islands, atoms also pass straight between those and the solids, which can speed etching as well as growth, though a step's values are a lone adatom's. Other atoms first have to leave theirs.", "simulation": "Our own mean-field rate equations, with 15 sites a nm² and nothing fitted to measurements, ran from the clean face for up to 100 cycles. Residues can go on building up for thousands, so even a growth that isn't marked as still changing may later fall, or stop. By-products never return, one with a metal, Si or B but no C or H leaves no faster than its vapour pressure in that functional allows (where it isn't also a reactant, and the calculated solids and 100 Pa of O2 can make it up; RPBE's is often many powers of ten above the others', and can give false etching), and the face keeps its structure. In a cycle, residues stay on top and block the face, and a solid that their chemical potentials favour is only noted. The precursor was also run by itself, on the steps that all its cycles on this face share, and once more with its metal's carbides, nitrides, oxides and phosphides free to grow and one atomic layer of the film within reach. Any carbon of its own can also become graphite, with no barrier, in a third such run, and in no other. In those three its own O, and its N except on a nitride, are crowded as its other fragments are. No other solid has a surface of its own, so the model can miss the growth of an oxide that ends a real window. The cycles ended sooner only where they repeated exactly, or were very slow to integrate. Any others are marked as still changing if their deposit varied by over 5% plus 0.005 atoms a nm² in the last 30, unless they swing. A swing's mean can depend on the time steps. The metal and each calculated compound of the film's two elements can grow, with no barrier to nucleation or to mixing, though a bare metal atom reaches a compound only through its pure solid, and one atomic layer of the earlier film can react in each cycle, or in the whole of a reactant's run by itself. Many windows rest on that depth. Bare foreign adatoms that are under 1e-20 a site name no solid, unless the face also holds islands of them, or bare carbon chains.", "crowding": "A fragment's binding weakens as in DFT's layers of it, or of one with the same two or more atoms other than H, and steeply beyond the densest, which a small cell can make too sharp for a large ligand. Any other, and NH3, is raised by the layer's spreading pressure times its van der Waals footprint, and if it's volatile by at most its binding. Any attraction in DFT's layers is left out, unless single atoms gather into islands. A gas with a calculated vapour pressure counts as volatile above 1e-4 Pa, a sharp switch that can itself start or stop the growth. Only this cycle's own layers lend their curves, so another cycle on this face may crowd the same fragment differently. A molecule that may lie on top of the layer takes almost no room, so one that evaporates slowly can pile up past a layer. A metal complex's saddle is raised as its reactants are, and any other by the mean of its two sides. There are no hydrogen bonds between unlike species, so NH3 and H2O are hindered too much. In 5678 of our rev-vdW-DF2 calculations of a fragment or a saddle in a layer of another, made after this rule was chosen, the mean rise was 0.52 eV, and 0.80 eV by this rule, whose mean error was 0.50 eV (77% of the rises' mean size). 40% of those layers were of O, CO, Cl or F, and 75% on pure metals. A full layer can jam, since a step's products need their whole size in it, which can give a false lack of growth. Growth can be very sensitive to those sizes: making one residue 7% smaller cut one cycle's a hundredfold, and giving fragments that differ only in H their own sizes, in place of one, moved some onsets by over 200 K, in several functionals alike. The model also assumes that H crowds only H, that bare metal atoms crowd only each other, that a co-reactant's own O, N, halogen, Si, B, Al or Zn species crowd only each other (but for O beside a halide or oxide precursor), and that all the rest crowd each other. In DFT's layers those groups do crowd each other. The assumption stands in for a real layer's defects and for reactions on top of it, so the groups' amounts can add up to more than a real face holds. One further run has a single group. Where a layer was calculated in two cells, and its lone fragment binds more strongly in the wider one than in the narrower, that gain is left out, as is any smaller repulsion."}, "checks_against_measurements": ["This model missed our pass mark against published processes (70% of each outcome right, and temperatures within 50 K, better than guessing their median and 75% in order). So did an earlier version, whose cases guided its changes. It ran at its own doses, on flat faces, and is fitted to no case, but wasn't built blind to any. Growth counted, self-limited or not, at any temperature that the paper tried, unless one foreign solid stayed favoured. The figures are rev-vdW-DF2's. Its new cases are too few for a pass. Of 6 processes that grew the metal, it grew it in 3, but all of those are just old cases with one more dose. In 6 that grew an oxide or a nitride, it grew no metal, but nothing else either. For 7 precursors, its temperatures of decomposition were a mean 219 K from the published ones (42% of the absolute temperature; +162 K with its sign), or 120 K (23%; +40 K) if their carbon can become graphite, against 85 K for guessing their median. Many of the published ones are only upper bounds, and one is disputed. On the old cases, which are no test of the changes, it grew the metal in 19 of the 24 that did (RPBE in 4, and rev-vdW-DF2 in 2 if every adsorbate crowds every other), and wrongly in 3 of the 11 that didn't. It was off by 78 K (16%; +58 K) in 18 lowest reported temperatures of growth, against 47 K for guessing, and by 267 K (50%; +255 K) in 8 of decomposition, or 126 K (24%; +37 K) with graphite, against 86 K. Temperatures outside 50 to 650 °C count as those ends, and without graphite 9 of the 15 precursors didn't decompose below 650 °C. Most of the processes that grew the metal burn the ligands of Ru, Rh or Ir, and none confirms the model's growth from a chloride, or of a silicide or an aluminide.", "Every one was too far uphill in every method, so the methods' spread doesn't show this error. VASP repeated three of them in all but RPBE, and was a further 0.05 to 0.36 eV uphill (2% to 13% of the error). In rev-vdW-DF2, 93 differences between them of over 0.3 eV (5.1 on average) were 15% off, and 95% had the right sign. So rev-vdW-DF2 missed our pass mark (0.5 eV and 15%). For 3 that burn two precursors' ligands, the mean absolute error was 5.53 eV (8.9% of the mean size) in rev-vdW-DF2, 4.46 (7.1%) in r²SCAN+rVV10, 5.67 (9.1%) in optB88-vdW and 4.88 (7.8%) in RPBE. So rev-vdW-DF2 missed our pass mark (the same).", "Against 15 barriers of small molecules on Ru, Rh, Ir and NiAl, derived from measurements (three are those of functionals that match molecular beams, one of them RPBE), the mean absolute error was 0.41 eV (46% of the mean size) in rev-vdW-DF2, 0.50 (55%) in r²SCAN+rVV10, 0.35 (39%) in optB88-vdW and 0.16 (18%) in RPBE. On average rev-vdW-DF2 put the 7 from the gas 0.56 eV (77%) too low, the 5 splittings on the surface 0.29 eV (31%) too low and the 3 recombinations 0.28 eV (22%) too high. In rev-vdW-DF2, 29 differences between them of over 0.2 eV (0.87 on average) were 58% off, and 86% had the right sign. So rev-vdW-DF2 missed our pass mark (0.2 eV and 25%, with differences under 50% off and 85% right in sign). RPBE met it. Trends between faces are barely tested. No measured case had a halogen, a precursor or a large ligand, or was on Mo or a silicide.", "Against 9 binding energies of H, O and small molecules on Ru, Rh and Ir, derived from measurements, the mean absolute error was 0.33 eV (29% of the mean size) in rev-vdW-DF2, 0.49 (43%) in r²SCAN+rVV10, 0.33 (29%) in optB88-vdW and 0.29 (25%) in RPBE. In rev-vdW-DF2, all of them were too strong. RPBE's error is mostly that of NH₃ and two alkanes, which it binds too weakly or not at all. In rev-vdW-DF2, 7 differences between them of over 0.2 eV (0.61 on average) were 25% off, and 100% had the right sign. So rev-vdW-DF2 missed our pass mark (0.2 eV and 25%, with differences under 50% off and 85% right in sign). Trends between faces are barely tested. No measured case had a halogen, a precursor or a large ligand, or was on Mo or a compound."], "this_network": {"fragments": 66, "steps": {"with a saddle": 101, "with no saddle on their lowest proposed path": 6, "with an estimated top": 1, "dropped, since a fragment of theirs falls apart by itself": 1}, "layers": 15}, "how_steps_are_given": "Each functional's list is the reaction energy and the barrier (electronic, in eV), and log10 of the rate constant per second at 200, 300 and 400 °C. All are for the bare face, and count from reactants that lie apart, so crowding changes them. A rate is the constant times each reactant's coverage, and a landing's is for one site at its dose's pressure. The bonds and the prefactor are rev-vdW-DF2's, and the prefactor goes with the electronic barrier at 300 °C. The lists of fastest steps rank only scissions, chosen transfers and desorption, and not additions or most other reverse steps, which may be faster.", "cycle": {"simulation": "rev-vdW-DF2's at 550 °C", "outcome": "growth, off the film's composition, with solid ScN favoured; the deposit rises steeply with a longer dose of Al(N(CH3)2)3, to several layers", "its last cycle's balance for each Sc atom, to two figures, without traces but with side reactions, which an endless supply of gas can make huge": "4.1 Al(N(CH3)2)3(g) + 0.066 [ScI3]2(g) + 0.87 ScI3(g) → 0.019 Al3Sc(s) + 0.18 ScAl2(s) + 0.8 ScAl(s) + 2.9 AlI(g) + 0.27 C2H4(g) + 7.1 C2H2(g) + 9.7 HCN(g) + 24 H2(g) + 1.3 N2(g) + 0.074 CH3(g) + 0.08 CH4(g) + 0.099 HI(g)", "route": "One closed route along that cycle's net flows, for one unit of ScAl. Others run beside it, so its net reaction needn't be the balance. On balance this route takes up no H2.", "net": {"reaction": "4 Al(N(CH3)2)3(g) + ScI3(g) → ScAl(s) + 3 AlI(g) + 6 C2H2(g) + 12 HCN(g) + 24 H2(g)", "electronic energy, and free energy at 200, 300 and 400 °C with each gas at 1 bar, in eV": {"rev-vdW-DF2": [50.22, 16.87, 11.27, 5.62], "r²SCAN+rVV10": [55.5, 22.15, 16.55, 10.9], "optB88-vdW": [49.43, 16.08, 10.48, 4.83], "RPBE": [44.27, 10.92, 5.33, -0.33]}, "agreement": "The functionals agree on the sign at 300 °C, where they differ by up to 11.22 eV, or 103% of its mean size.", "by_other_methods": {"about": "Enthalpy at 298 K, partly from measurement. The gases and the solid's free atoms are in each method, in Gaussians, with rev-vdW-DF2's vibrations. The atoms condense by their elements' measured enthalpies of sublimation (CRC Handbook, 2000), and a compound forms from its elements in rev-vdW-DF2. It has no spin–orbit coupling, whose lowering of a heavy atom would put deposition further downhill. No rate or simulation uses it. Against the tabulated enthalpies of 12 reductions of gaseous halides and oxides by H₂, the mean absolute error was 0.46 eV (20% of the mean size) in ωB97M-V, 0.55 (23%) in ωB97M(2) and 0.35 (15%) in CCSD(T). So ωB97M-V missed our pass mark (0.5 eV and 15%). On the 26 reactions by which the slabs' methods were checked, the mean absolute error was 0.72 eV (21% of the mean size) in ωB97M-V, 0.85 (25%) in ωB97M(2) and 0.32 (9.4%) in CCSD(T). On the 3 that burn ligands, the mean absolute error was 1.68 eV (2.7% of the mean size) in ωB97M-V, 1.68 (2.7%) in ωB97M(2) and 0.32 (2.1%) in CCSD(T) (on the 1 that gave a value). No scored case had Rh or Ir.", "enthalpy_at_25_°C_eV": {"CCSD(T)": 41.85, "ωB97M-V": 43.87, "ωB97M(2)": 42.74}}}, "doses": [{"dose": "ScI3", "sum": "4 ScAl2(s) + ScI3(g) → 5 ScAl(s) + 3 AlI(g)", "steps": [{"step": "ScI3(g) → ScI3*", "rev-vdW-DF2": [-3.6, 0.0, 0.7, 2.2, 3.2], "r²SCAN+rVV10": [-3.71, 0.0, 0.0, 1.7, 2.9], "optB88-vdW": [-3.65, 0.0, 0.3, 2.0, 3.0], "RPBE": [-2.21, 0.0, 3.1, 3.5, 3.5]}, {"step": "ScI3* → ScI2* + I*", "rev-vdW-DF2": [0.64, 0.69, 5.0, 6.3, 7.2], "r²SCAN+rVV10": [0.64, 0.75, 4.4, 5.8, 6.8], "optB88-vdW": [0.68, 0.71, 4.9, 6.2, 7.1], "RPBE": [0.59, 0.66, 5.3, 6.6, 7.4], "bonds_at_the_saddle": "Sc–I 4.48 Å", "log10_prefactor": 12.4}, {"step": "ScI2* → ScI* + I*", "rev-vdW-DF2": [0.78, 0.81, 3.8, 5.3, 6.4], "r²SCAN+rVV10": [0.83, 0.9, 2.8, 4.5, 5.7], "optB88-vdW": [0.82, 0.83, 3.7, 5.2, 6.3], "RPBE": [0.8, 0.83, 3.6, 5.2, 6.2], "bonds_at_the_saddle": "Sc–I 4.44 Å", "log10_prefactor": 12.5}, {"step": "ScAl2(s) → ScAl(s) + Al*", "times": "4", "reaction_energy_eV": {"rev-vdW-DF2": 0.59, "r²SCAN+rVV10": 0.7, "optB88-vdW": 0.53, "RPBE": 0.67}}, {"step": "ScI* → Sc* + I*", "note": "Its lowest proposed path had no saddle. Any further barrier is the height of a pose on that path over the lowest one.", "rev-vdW-DF2": [0.83, 0.87, 3.9, 5.6, 6.8], "r²SCAN+rVV10": [0.94, 1.0, 2.5, 4.5, 5.8], "optB88-vdW": [0.87, 0.9, 3.6, 5.4, 6.6], "RPBE": [0.94, 3.1, 4.9, 6.2], "log10_prefactor": 13.2}, {"step": "Al* + I* → AlI*", "times": "3", "rev-vdW-DF2": [0.26, 0.28, 9.4, 9.9, 10.3], "r²SCAN+rVV10": [0.19, 0.4, 8.2, 9.0, 9.5], "optB88-vdW": [0.24, 0.26, 9.7, 10.1, 10.5], "RPBE": [-0.08, 0.25, 9.7, 10.2, 10.5], "bonds_at_the_saddle": "Al–I 3.23 Å", "log10_prefactor": 12.4}, {"step": "AlI* → AlI(g)", "times": "3", "rev-vdW-DF2": [2.12, 2.12, -5.6, -1.9, 0.8], "r²SCAN+rVV10": [2.63, 2.63, -11.1, -6.4, -3.1], "optB88-vdW": [2.07, 2.07, -5.1, -1.4, 1.1], "RPBE": [1.86, 1.86, -2.9, 0.4, 2.7], "log10_prefactor": 16.8}, {"step": "Sc* → Sc(s)", "reaction_energy_eV": {"rev-vdW-DF2": -0.43, "r²SCAN+rVV10": -0.4, "optB88-vdW": -0.45, "RPBE": -0.41}}, {"step": "Sc(s) + Al* → ScAl(s)", "reaction_energy_eV": {"rev-vdW-DF2": -1.0, "r²SCAN+rVV10": -1.02, "optB88-vdW": -0.94, "RPBE": -0.97}}]}, {"dose": "Al(N(CH3)2)3", "sum": "4 ScAl(s) + 4 Al(N(CH3)2)3(g) → 4 ScAl2(s) + 12 HCN(g) + 30 H2(g) + 6 C2*", "steps": [{"step": "Al(N(CH3)2)3(g) → Al(N(CH3)2)3*", "times": "4", "rev-vdW-DF2": [-2.03, 0.0, 1.7, 3.3, 4.4], "r²SCAN+rVV10": [-2.13, 0.0, 0.6, 2.4, 3.6], "optB88-vdW": [-2.14, 0.0, 1.0, 2.7, 3.9], "RPBE": [-0.32, 0.0, 2.0, 1.5, 1.3]}, {"step": "Al(N(CH3)2)3* → Al(N(CH3)2)2* + N(CH3)2*", "times": "4", "rev-vdW-DF2": [0.03, 0.49, 7.8, 8.6, 9.3], "r²SCAN+rVV10": [0.04, 0.51, 7.6, 8.5, 9.1], "optB88-vdW": [0.08, 0.54, 7.2, 8.2, 8.9], "RPBE": [-0.18, 0.57, 7.0, 8.0, 8.7], "bonds_at_the_saddle": "Al–N 2.68 Å", "log10_prefactor": 13.0}, {"step": "Al(N(CH3)2)2* → Al(N(CH3)2)* + N(CH3)2*", "times": "4", "rev-vdW-DF2": [0.39, 0.73, 6.3, 7.6, 8.5], "r²SCAN+rVV10": [0.32, 0.77, 5.9, 7.3, 8.2], "optB88-vdW": [0.43, 0.74, 6.2, 7.5, 8.5], "RPBE": [0.24, 0.59, 7.8, 8.8, 9.6], "bonds_at_the_saddle": "Al–N 3.09 Å", "log10_prefactor": 14.0}, {"step": "Al(N(CH3)2)* → Al* + N(CH3)2*", "times": "4", "rev-vdW-DF2": [0.0, 0.49, 7.4, 8.3, 8.9], "r²SCAN+rVV10": [0.07, 0.71, 5.1, 6.4, 7.3], "optB88-vdW": [-0.01, 0.46, 7.7, 8.5, 9.1], "RPBE": [0.49, 0.86, 3.5, 5.0, 6.1], "bonds_at_the_saddle": "Al–N 2.82 Å", "log10_prefactor": 12.6}, {"step": "N(CH3)2* → CH3NCH2* + H*", "times": "12", "rev-vdW-DF2": [-0.46, 0.77, 6.2, 7.4, 8.2], "r²SCAN+rVV10": [-0.55, 0.83, 5.5, 6.8, 7.7], "optB88-vdW": [-0.45, 0.81, 5.7, 7.0, 7.8], "RPBE": [-0.24, 4.6, 6.0, 7.0], "bonds_at_the_saddle": "C–H 1.75 Å", "log10_prefactor": 14.1}, {"step": "CH3NCH2* → CH3NCH* + H*", "times": "12", "rev-vdW-DF2": [0.09, 0.61, 7.7, 8.7, 9.3], "r²SCAN+rVV10": [0.1, 0.67, 7.1, 8.2, 8.9], "optB88-vdW": [0.07, 0.63, 7.5, 8.5, 9.2], "RPBE": [0.13, 0.65, 7.3, 8.3, 9.0], "bonds_at_the_saddle": "C–H 1.62 Å", "log10_prefactor": 14.1}, {"step": "CH3NCH* → CH3N* + CH*", "times": "12", "rev-vdW-DF2": [-0.6, 0.8, 5.4, 6.7, 7.7], "r²SCAN+rVV10": [-0.79, 0.77, 5.6, 6.9, 7.9], "optB88-vdW": [-0.72, 0.73, 6.0, 7.3, 8.2], "RPBE": [-0.42, 0.94, 3.8, 5.5, 6.6], "bonds_at_the_saddle": "C–N 2.02 Å", "log10_prefactor": 13.7}, {"step": "CH3N* → CH2N* + H*", "times": "12", "rev-vdW-DF2": [0.66, 0.95, 4.4, 5.9, 7.0], "r²SCAN+rVV10": [0.74, 1.02, 3.7, 5.3, 6.4], "optB88-vdW": [0.65, 0.98, 4.1, 5.6, 6.7], "RPBE": [0.72, 1.02, 3.6, 5.3, 6.4], "bonds_at_the_saddle": "C–H 1.79 Å", "log10_prefactor": 14.2}, {"step": "CH2N* → HCN* + H*", "times": "12", "rev-vdW-DF2": [0.25, 1.0, 3.6, 5.1, 6.3], "r²SCAN+rVV10": [0.11, 1.0, 3.5, 5.1, 6.2], "optB88-vdW": [0.2, 1.02, 3.3, 4.9, 6.1], "RPBE": [0.44, 1.08, 2.7, 4.5, 5.7], "bonds_at_the_saddle": "C–H 1.59 Å", "log10_prefactor": 13.9}, {"step": "HCN* → HCN(g)", "times": "12", "rev-vdW-DF2": [1.74, 1.74, -1.3, 1.8, 4.1], "r²SCAN+rVV10": [1.94, 1.94, -3.4, 0.1, 2.6], "optB88-vdW": [1.8, 1.8, -2.0, 1.3, 3.6], "RPBE": [0.9, 0.9, 7.7, 9.3, 10.4], "log10_prefactor": 17.1}, {"step": "CH* → C* + H*", "times": "6", "rev-vdW-DF2": [-0.41, 1.44, -0.8, 1.7, 3.4], "r²SCAN+rVV10": [-0.31, 1.56, -2.1, 0.6, 2.5], "optB88-vdW": [-0.4, 1.45, -0.9, 1.6, 3.3], "RPBE": [-0.2, 1.54, -1.9, 0.7, 2.6], "bonds_at_the_saddle": "C–H 1.66 Å", "log10_prefactor": 14.3}, {"step": "CH* + C* → CHC*", "times": "6", "rev-vdW-DF2": [0.34, 1.47, -2.5, 0.3, 2.2], "r²SCAN+rVV10": [0.32, 1.61, -4.0, -1.0, 1.1], "optB88-vdW": [0.41, 1.47, -2.5, 0.2, 2.2], "RPBE": [0.14, 1.37, -1.4, 1.1, 2.9], "bonds_at_the_saddle": "C–C 2.40 Å", "log10_prefactor": 13.2}, {"step": "CHC* → C2* + H*", "times": "6", "rev-vdW-DF2": [-0.21, 0.88, 5.0, 6.4, 7.5], "r²SCAN+rVV10": [-0.19, 1.01, 3.7, 5.4, 6.5], "optB88-vdW": [-0.26, 0.89, 4.9, 6.4, 7.4], "RPBE": [-0.07, 0.99, 3.9, 5.5, 6.7], "bonds_at_the_saddle": "C–H 1.58 Å", "log10_prefactor": 14.2}, {"step": "2 H* → H2*", "times": "30", "note": "Its top is the highest of several saddles.", "rev-vdW-DF2": [0.59, 1.05, 2.3, 4.3, 5.6], "r²SCAN+rVV10": [0.71, 1.14, 1.3, 3.5, 4.9], "optB88-vdW": [0.6, 1.1, 1.8, 3.8, 5.2], "RPBE": [0.52, 1.03, 2.5, 4.4, 5.8], "bonds_at_the_saddle": "H–H 1.01 Å", "log10_prefactor": 13.5}, {"step": "H2* → H2(g)", "times": "30", "rev-vdW-DF2": [0.28, 0.28, 11.8, 12.1, 12.3], "r²SCAN+rVV10": [0.3, 0.3, 11.5, 11.9, 12.2], "optB88-vdW": [0.27, 0.27, 11.9, 12.2, 12.4], "RPBE": [0.09, 0.09, 13.0, 13.1, 13.1], "log10_prefactor": 14.6}, {"step": "ScAl(s) + Al* → ScAl2(s)", "times": "4", "reaction_energy_eV": {"rev-vdW-DF2": -0.59, "r²SCAN+rVV10": -0.7, "optB88-vdW": -0.53, "RPBE": -0.67}}]}, {"dose": "H2", "sum": "6 H2(g) + 6 C2* → 6 C2H2(g)", "steps": [{"step": "H2(g) → H2*", "times": "6", "rev-vdW-DF2": [-0.28, 0.0, 5.8, 5.7, 5.7], "r²SCAN+rVV10": [-0.3, 0.0, 5.8, 5.7, 5.7], "optB88-vdW": [-0.27, 0.0, 5.8, 5.7, 5.7], "RPBE": [-0.09, 0.0, 4.9, 5.0, 5.1]}, {"step": "H2* → 2 H*", "times": "6", "note": "Its top is the highest of several saddles.", "rev-vdW-DF2": [-0.59, 0.46, 8.2, 8.9, 9.3], "r²SCAN+rVV10": [-0.71, 0.43, 8.6, 9.2, 9.6], "optB88-vdW": [-0.6, 0.5, 7.8, 8.5, 9.1], "RPBE": [-0.52, 0.52, 7.7, 8.4, 8.9], "bonds_at_the_saddle": "H–H 1.01 Å", "log10_prefactor": 12.9}, {"step": "C2* + H* → CHC*", "times": "6", "rev-vdW-DF2": [0.21, 1.09, 1.6, 3.6, 5.0], "r²SCAN+rVV10": [0.19, 1.19, 0.6, 2.8, 4.3], "optB88-vdW": [0.26, 1.14, 1.1, 3.2, 4.7], "RPBE": [0.07, 1.06, 1.9, 3.9, 5.3], "bonds_at_the_saddle": "C–H 1.58 Å", "log10_prefactor": 13.2}, {"step": "CHC* + H* → C2H2*", "times": "6", "rev-vdW-DF2": [-0.38, 1.07, 2.3, 4.2, 5.6], "r²SCAN+rVV10": [-0.25, 1.27, 0.1, 2.5, 4.1], "optB88-vdW": [-0.35, 1.12, 1.7, 3.8, 5.2], "RPBE": [-0.59, 0.94, 3.7, 5.4, 6.6], "bonds_at_the_saddle": "C–H 1.57 Å", "log10_prefactor": 13.6}, {"step": "C2H2* → C2H2(g)", "times": "6", "rev-vdW-DF2": [2.35, 2.35, -7.7, -3.4, -0.4], "r²SCAN+rVV10": [2.52, 2.52, -9.5, -4.9, -1.7], "optB88-vdW": [2.35, 2.35, -7.7, -3.5, -0.5], "RPBE": [1.71, 1.71, -0.9, 2.2, 4.3], "log10_prefactor": 17.2}]}]}, "competing_reactions": {"fastest_steps_of_each_reactant_and_ligand": {"ScI3*": [{"step": "ScI3* → ScI2* + I*", "values": "as above"}, {"step": "ScI3* + Al* → ScI2* + AlI*", "rev-vdW-DF2": [0.89, 2.5, 4.2, 5.4], "r²SCAN+rVV10": [0.83, 0.88, 3.0, 4.6, 5.7], "optB88-vdW": [0.95, 2.2, 4.0, 5.2], "RPBE": [0.51, 0.64, 5.5, 6.7, 7.5], "bonds_at_the_saddle": "Sc–I 4.82 Å, I–Al 2.56 Å", "log10_prefactor": 12.3}, {"step": "Al(N(CH3)2)2* + ScI3* → Al(N(CH3)2)2I* + ScI2*", "rev-vdW-DF2": [0.8, 1.6, 3.3, 4.5], "r²SCAN+rVV10": [0.78, 0.98, 0.9, 2.8, 4.0], "optB88-vdW": [0.78, 1.6, 3.3, 4.5], "RPBE": [1.04, 1.21, -1.5, 0.7, 2.3], "bonds_at_the_saddle": "Sc–I 4.34 Å, Al–I 3.02 Å", "log10_prefactor": 11.4}, {"step": "ScI3* → ScI3(g)", "rev-vdW-DF2": [3.6, 3.6, -19.7, -13.2, -8.7], "r²SCAN+rVV10": [3.71, 3.71, -20.9, -14.2, -9.6], "optB88-vdW": [3.65, 3.65, -20.2, -13.7, -9.1], "RPBE": [2.21, 2.21, -4.9, -1.0, 1.7], "log10_prefactor": 18.4}], "Al(N(CH3)2)3*": [{"step": "Al(N(CH3)2)3* → Al(N(CH3)2)2* + N(CH3)2*", "values": "as above"}, {"step": "Al(N(CH3)2)3* → Al(N(CH3)2)3(g)", "rev-vdW-DF2": [2.03, 2.03, -2.4, 1.2, 3.8], "r²SCAN+rVV10": [2.13, 2.13, -3.4, 0.4, 3.0], "optB88-vdW": [2.14, 2.14, -3.5, 0.3, 3.0], "RPBE": [0.32, 0.32, 13.0, 13.1, 13.1], "log10_prefactor": 19.1}, {"step": "Al(N(CH3)2)3* + ScI3* → Al(N(CH3)2)3I* + ScI2*", "rev-vdW-DF2": [0.95, 1.2, -1.3, 1.0, 2.6], "r²SCAN+rVV10": [0.95, 1.25, -1.8, 0.6, 2.2], "optB88-vdW": [1.19, -1.2, 1.1, 2.7], "RPBE": [1.22, 1.31, -3.1, -0.7, 1.0], "bonds_at_the_saddle": "Sc–I 4.82 Å, Al–I 3.04 Å", "log10_prefactor": 11.5}], "H2*": [{"step": "H2* → H2(g)", "values": "as above"}, {"step": "H2* → 2 H*", "values": "as above"}, {"step": "H2* + I* → HI* + H*", "rev-vdW-DF2": [1.25, -3.0, -0.3, 1.6], "r²SCAN+rVV10": [1.27, 1.62, -3.4, -0.7, 1.3], "optB88-vdW": [1.25, 1.6, -3.3, -0.6, 1.4], "RPBE": [1.16, 1.54, -2.6, 0.0, 1.9], "bonds_at_the_saddle": "H–H 1.43 Å, H–I 1.75 Å", "log10_prefactor": 13.5}], "N(CH3)2*": [{"step": "N(CH3)2* → CH3NCH2* + H*", "values": "as above"}]}, "the_precursor_alone": {"about": "One dose and purge of the precursor on the clean face at 400 °C, in rev-vdW-DF2's simulation.", "gases_given_off_less_taken_up_per_nm2": {"ScI3(g)": -0.81, "[ScI3]2(g)": -0.71, "AlI(g)": 0.051}, "left_on_each_nm2": {"ScI3*": 2.2, "Al*": 0.24}, "one_of_its_routes": "ScI3(g) → ScI3*", "steps": [{"step": "ScI3(g) → ScI3*", "values": "as above"}]}, "by_thermodynamics": {"about": "Each reactant's most favourable overall reaction by itself or with the film, whatever its rate, among the calculated solids and this network's gases, by rev-vdW-DF2's free energy at 300 °C.", "ScI3": {"reaction": "[ScI3]2(g) → 2 ScI3(s)", "electronic energy, and free energy at 200, 300 and 400 °C with each gas at 1 bar, in eV": {"rev-vdW-DF2": [-2.71, -1.58, -1.35, -1.13], "r²SCAN+rVV10": [-3.03, -1.89, -1.67, -1.45], "optB88-vdW": [-3.09, -1.95, -1.73, -1.51], "RPBE": [-0.22, 1.15, 1.37]}}, "Al(N(CH3)2)3": {"reaction": "5 Al3Sc(s) + [Al(N(CH3)2)3]2(g) → 4 Al4C3(s) + AlN(s) + 5 ScN(s) + 18 H2(g)", "electronic energy, and free energy at 200, 300 and 400 °C with each gas at 1 bar, in eV": {"rev-vdW-DF2": [-10.71, -23.68, -25.5, -27.38], "r²SCAN+rVV10": [-11.86, -24.83, -26.65, -28.53], "optB88-vdW": [-13.3, -26.26, -28.09, -29.96], "RPBE": [-4.86, -17.83, -19.65, -21.53]}, "agreement": "The functionals agree on the sign at 300 °C, where they differ by up to 8.44 eV, or 34% of its mean size."}, "H2": "none"}, "decomposition_in_the_gas": {"method": "Single points in Gaussian bases in our DFT code, on PBE0-D3(BJ) structures, for the single steps that a search with the learned potential OrbMol-v2 found likeliest. Saddles have transition-state theory's rates, and bonds that break without one a ceiling, from rejoining at every collision. The rates are for 10 Pa of the vapour in 100 Pa of N2, and are forward ones alone, so less is lost where the products rejoin. Surfaces, chains and routes of several steps aren't counted, and can be far faster. Against 5 measured rates of silanes' and aluminium alkyls' eliminations at high pressure, the rates were off by a mean factor of 18.1 in ωB97M-V, 19.8 in PBE0-D3(BJ) and 86.0 in r²SCAN-D4. As free-energy barriers, in ωB97M-V, 8 differences between them of over 0.2 eV (0.68 on average) were 29% off, and 100% had the right sign. So ωB97M-V missed our pass mark (tenfold, with differences under 50% off and 85% right in sign). No transition metal's rate was checked, nor the slowing at low pressure. These rates aren't in the simulation.", "ScI3": {"no_result": "It isn't given here."}, "Al(N(CH3)2)3": {"fastest_at_400_°C": "Al(N(CH3)2)3 → AlH(N(CH3)2)2 + CH3NCH2", "doubts": ["These are the rates of the route through single Al(N(CH3)2)3 alone, and neither the vapour's rate nor a ceiling on it: at 300 °C it's mostly oligomers, which may decompose far faster by themselves.", "Some of these results are doubtful; see the notes after them."], "log10 of the calculated channels' forward rate per second at 200, 300 and 400 °C": {"ωB97M-V": [-10.5, -5.0, -1.2], "PBE0-D3(BJ)": [-9.6, -4.3, -0.5], "r²SCAN-D4": [-8.3, -3.2, 0.4], "ωB97M(2)": [-10.5, -5.0, -1.2], "CCSD(T)": [-10.8, -5.3, -1.4]}, "notes_on_the_results": {"doubts": ["The splitting of Al2(N(CH3)2)6 isn't counted as decomposition. In ωB97M-V, under 0.1% of the formula units in 10 Pa are single Al(N(CH3)2)3 at 100 °C, and 16.8% at 400 °C. The total lacks their reactions with each other, and the oligomers' own channels."]}}, "H2": {"fastest_at_400_°C": "H2 → 2 H", "log10 of a ceiling on the calculated channels' forward rate per second at 200, 300 and 400 °C": {"ωB97M-V": [-39.8, -31.6, -25.8], "PBE0-D3(BJ)": [-38.0, -30.1, -24.5], "r²SCAN-D4": [-39.4, -31.3, -25.6], "ωB97M(2)": [-39.8, -31.6, -25.8], "CCSD(T)": [-40.2, -31.9, -26.1]}}}}, "simulated_growth": {"about": "Simulated every 25 °C. Growth is the metal's atoms a nm² in the last cycle, and counts from 0.15. It's unlimited, as in chemical vapour deposition, if it's over 30 or if a dose of the precursor by itself still deposits over a quarter as much after 200 to 1,900 s of it, on the shared steps, which lack any traps or routes that this cycle's add. That deposit may then still be changing, by tenfold or more. What one reactant deposits otherwise is named at about that share, and etching is a net loss of the metal. Such rates assume an endless supply of gas. Self-limited growth needn't be saturated, since the cycle may clear the residues that stop a reactant by itself. A window is where growth is self-limited, the metal's share of the deposit is within 9 at.% of the film's, the precursor doesn't go on depositing with its residues, and no foreign solid is named. One is named only if it's favoured at the end of every dose (in unlimited growth, of the precursor's), among the elements and the incomplete set of compounds, nearly all binary, that were calculated. The face also has to hold over one atom a nm² of each of its foreign elements, even if only in whole ligands, so a solid may be favoured within a window too. Of several, the one that gains most for each of its atoms is named, though another may be more stable. Wherever growth passed those tests as self-limited, up to five cycles were also run with the precursor's dose 100 times as long, and likewise with that of any co-reactant with Al or Zn. The precursor's part of a deposit is its metal, and that co-reactant's is all the rest. Unless that part was then under 4.5 atoms a nm², or under 7.5 times the usual growth, whole runs followed with the dose 10 and 100 times as long, and one that swings gives its mean. A rise from one length to the next is steep if each usual dose's length adds over 0.15 atoms a nm², and over a quarter of the usual growth. Growth doesn't count as self-limited where that part passes 45 atoms a nm² (80 for the precursor on a metal, with a co-reactant of Si or B, or with one of Al or Zn where the precursor alone deposits under 0.15) with or after a steep rise, even if it then levels off. Where the hundredfold dose gave under 45, but over 13.5 and over 22.5 times the usual growth, a dose 1,000 times as long was run too, which counts only if its own rise is steep. All those runs start from the clean face, which a longer dose can poison sooner, so a rise can be missed. The amounts are given up to 400 °C, and not for the further runs. All four functionals put every checked deposition from a halide, a carbonyl or RuO4 too far uphill, by about half of its enthalpy's mean size, so a lack of growth, or etching, may be false even where they agree.", "doubt": "In rev-vdW-DF2 ScI3's dose is over 10,000 times its vapour pressure at 50 to 325 °C, so it would probably just condense there. The model doesn't let it, so any growth there may be false. Near or below the simulated amounts of C* and N*, DFT's layers rebuild the face or react, so their saturation is unsure, and a real face may go on reacting.", "rev-vdW-DF2": {"outcomes": {"50 to 150 °C": "no growth of Al3Sc, with solid ScN favoured", "175 to 300 °C": "no growth of Al3Sc, with solid AlN favoured", "325 to 525 °C": "no growth of Al3Sc, with solid ScN favoured", "550 to 575 °C": "growth, off the film's composition, with solid ScN favoured; the deposit rises steeply with a longer dose of Al(N(CH3)2)3, to several layers", "625 °C": "the cycles deposit an excess of the co-reactant's metal, off the film's composition, with solid C favoured; a dose converts or removes nearly all of the main solid within reach, so the amounts may depend on that assumed depth; the co-reactant by itself, from the clean face, goes on depositing its own metal", "650 °C": "the cycles deposit an excess of the co-reactant's metal, off the film's composition, with solid ScN favoured; a dose converts or removes nearly all of the main solid within reach, so the amounts may depend on that assumed depth; the co-reactant by itself, from the clean face, goes on depositing its own metal"}, "°C": [100, 150, 200, 250, 300, 350, 400], "Sc in a cycle": [0, 0, 0, 0, 0, 0, 0], "Al in a cycle": [0, 0, 0, 0, 0.0082, 0, -0.0094], "Sc from the precursor alone": [0, 0, 0, 0, 0, 0, 0], "still_changing_in_the_last_cycle": "325 °C", "at_400_°C_where_the_cycles_give_no_growth": {"left_on_each_nm2": {"N*": 16, "ScI3*": 2.2, "Al*": 0.084, "C*": 0.069}, "most_limiting_step": "AlI* → AlI(g), in the dose and purge of ScI3. Its barrier on the bare face is 2.12 eV. Made ten times faster both ways, it raises the growth a few cycles later from 0.0037 to 0.0077, the most of 21 tried that pile up no residue. Over the last 20 of 200 more cycles the mean growth is 0.0021 with that haste, and 0.00068 without."}}, "r²SCAN+rVV10": {"°C": [100, 150, 200, 250, 300, 350, 400], "Sc in a cycle": [0, 0, 0, 0, 0, 0, 0], "Al in a cycle": [0, 0, 0, 0, 0, 0.009, 0], "Sc from the precursor alone": [0, 0, 0, 0, 0, 0, 0], "still_changing_in_the_last_cycle": "375 °C", "at_400_°C_where_the_cycles_give_no_growth": {"left_on_each_nm2": {"N*": 16, "ScI3*": 2.2, "Al*": 0.91}, "most_limiting_step": "AlI* → AlI(g), in the dose and purge of ScI3. Its barrier on the bare face is 2.63 eV. Made ten times faster both ways, it raises the growth a few cycles later from 0.00071 to 0.0022, the most of 17 tried that pile up no residue. Over the last 20 of 200 more cycles the mean growth is 0.00067 with that haste, and 0.0003 without."}}, "optB88-vdW": {"outcomes": {"50 to 150 °C": "no growth of Al3Sc, with solid ScN favoured", "175 to 275 °C": "no growth of Al3Sc, with solid AlN favoured", "300 to 575 °C": "no growth of Al3Sc, with solid ScN favoured", "600 to 650 °C": "growth, off the film's composition, with solid ScN favoured; the deposit rises steeply with a longer dose of Al(N(CH3)2)3, to several layers"}, "°C": [100, 150, 200, 250, 300, 350, 400], "Sc in a cycle": [0, 0, 0, 0, 0, 0, 0], "Al in a cycle": [0, 0, 0, 0, 0.0084, -0.0074, 0], "Sc from the precursor alone": [0, 0, 0, 0, 0, 0, 0], "still_changing_in_the_last_cycle": "325 and 375 °C", "at_400_°C_where_the_cycles_give_no_growth": {"left_on_each_nm2": {"N*": 16, "C2*": 1.6, "ScI3*": 1.4, "C*": 1.3}, "most_limiting_step": "The face is still slowly filling with I, of which the doses remove less than they bring."}}, "RPBE": {"outcomes": {"50 to 450 °C": "no growth of Al3Sc", "475 to 650 °C": "no growth of Al3Sc; the co-reactant by itself, from the clean face, goes on depositing its own metal"}, "°C": [100, 150, 200, 250, 300, 350, 400], "Sc in a cycle": [0, 0, 0, 0, 0.008, 0.013, 0.021], "Al in a cycle": [0, 0, 0, 0.013, 0.023, 0.028, 0.042], "Sc from the precursor alone": [0, 0, 0, 0, 0, 0, 0], "atoms from Al(N(CH3)2)3 alone, in one dose after a long exposure of the clean face": [0, 0, 0, 0, 0.04, 0.064, 0.097], "at_400_°C_where_the_cycles_give_no_growth": {"left_on_each_nm2": {"C*": 0.26, "Al*": 0.1, "N*": 0.091}, "most_limiting_step": "Al(N(CH3)2)3* → Al(N(CH3)2)2* + N(CH3)2*, in the dose and purge of Al(N(CH3)2)3. Its barrier on the bare face is 0.57 eV. Made ten times faster both ways, it raises the growth a few cycles later from 0.021 to 0.19, the most of 18 tried that pile up no residue. Over the last 20 of 200 more cycles the mean growth is 0.11 with that haste, and 0.019 without."}}, "rev-vdW-DF2, if every adsorbate crowds every other": {"50 to 225 °C": "no growth of Al3Sc", "250 to 350 °C": "no growth of Al3Sc, with solid AlN favoured", "375 to 450 °C": "no growth of Al3Sc, with solid ScN favoured", "475 to 500 °C": "no growth of Al3Sc, with solid ScN favoured; the co-reactant by itself, from the clean face, goes on depositing its own metal", "525 °C": "growth, with solid ScN favoured; the co-reactant by itself, from the clean face, goes on depositing its own metal", "550 to 650 °C": "growth, with solid ScN favoured; a dose converts or removes nearly all of the main solid within reach, so the amounts may depend on that assumed depth; the co-reactant by itself, from the clean face, goes on depositing its own metal"}, "rev-vdW-DF2, if a metal atom can join or leave the film with one halogen, as at a kink": {"50 to 150 °C": "no growth of Al3Sc, with solid ScN favoured", "175 to 250 °C": "no growth of Al3Sc, with solid AlN favoured", "275 to 525 °C": "no growth of Al3Sc, with solid ScN favoured", "550 to 575 °C": "growth, off the film's composition, with solid ScN favoured; the deposit rises steeply with a longer dose of Al(N(CH3)2)3, to several layers", "625 °C": "the cycles deposit an excess of the co-reactant's metal, off the film's composition, with solid C favoured; a dose converts or removes nearly all of the main solid within reach, so the amounts may depend on that assumed depth; the co-reactant by itself, from the clean face, goes on depositing its own metal", "650 °C": "the cycles deposit an excess of the co-reactant's metal, off the film's composition, with solid ScN favoured; a dose converts or removes nearly all of the main solid within reach, so the amounts may depend on that assumed depth; the co-reactant by itself, from the clean face, goes on depositing its own metal"}}, "one_simulated_cycle": {"about": "Cycle 74 of rev-vdW-DF2's simulation at 550 °C, on each nm². Only the largest amounts are given.", "doses": [{"dose": "ScI3", "gases_given_off_less_taken_up": {"ScI3(g)": -0.8, "AlI(g)": 0.41, "N2(g)": 0.02, "[ScI3]2(g)": -0.01}, "left_after_its_purge": {"N*": 14, "C*": 2.3, "C2*": 1.1, "ScI3*": 0.68, "ScI2*": 0.095}, "change_in_solids": {"ScAl(s)": 0.59, "ScAl2(s)": -0.47}}, {"dose": "Al(N(CH3)2)3", "gases_given_off_less_taken_up": {"H2(g)": 5.7, "Al(N(CH3)2)3(g)": -0.64, "ScI3(g)": 0.63, "N2(g)": 0.12, "HCN(g)": 0.11, "AlI(g)": 0.03, "C2H2(g)": 0.0067}, "left_after_its_purge": {"N*": 15, "C*": 2.9, "C2*": 2.7, "ScI3*": 0.092, "Al*": 0.051}, "change_in_solids": {"ScAl2(s)": 0.52, "ScAl(s)": -0.5, "Al3Sc(s)": 0.021}}, {"dose": "H2", "gases_given_off_less_taken_up": {"H2(g)": -1.9, "HCN(g)": 1.4, "C2H2(g)": 1.1, "N2(g)": 0.067, "C2H4(g)": 0.042, "ScI3(g)": 0.029, "HI(g)": 0.015}, "left_after_its_purge": {"N*": 14, "C*": 2.6, "C2*": 0.95, "ScI3*": 0.056, "Al*": 0.051}, "change_in_solids": {"ScAl(s)": 0.029}}]}, "simulated_window_up_to_400_°C": {"rev-vdW-DF2": "none", "r²SCAN+rVV10": "none", "optB88-vdW": "none", "RPBE": "none", "agreement": "No functional has one.", "rev-vdW-DF2, if every adsorbate crowds every other": "none", "rev-vdW-DF2, if a metal atom can join or leave the film with one halogen, as at a kink": "none"}}